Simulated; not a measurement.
{"formula": "K3Sm(BO3)2", "space_group": "Pnma", "property": "orbital make-up of the electronic states", "method": {"name": "r²SCAN, with Löwdin's projections of the states", "program": "our DFT code", "known_error": "In our tests on 61 crystals, our DFT code and VASP agreed within 0.05 eV on a centre and 1 point on a share nine times in ten, but another choice of orbitals often changes a share by 10 to 60% of itself, and typically moves a centre by 0.1 eV, or by 0.3 for an early metal's d and 0.7 for a metal's p."}, "notes": ["Our DFT code projects the states on free atoms' orbitals, made orthogonal by Löwdin's method, and our own script averages over energy, so counts and shares are approximate.", "A shell's centre is the mean energy of the middle 80% of its filled states, over all its element's atoms, and its marks are the means around their 10% and 90% points. Its count includes its share of the bonds, so a formally empty shell has one too.", "What a shell has below the lowest energy that is counted, as in the 2s bands of N, O and F, is left out, so its count can be short.", "Energies are from the valence-band top, and states are counted down to −12 eV, or −17 for K 3p. A shell may have gaps between its marks, so its centre is a mean and needn't be a level. Weight in a distant band can pull a mark far out, and the centre too.", "The shares of the highest filled and the lowest empty state are means over any states that are degenerate with them. Those within 0.3 eV can differ, since a flatter band nearby can outweigh that state.", "The d shell of Sm is wide enough to take in part of the neighbours' states, so its weight in the filled states can be too high.", "The remaining notes are on the crystal's structure and ground state.", "Sm is calculated as trivalent, with its 4f electrons held in the core, so their moment and levels are left out. Its PAW file is pslibrary's, regenerated with an added f projector that was set by agreement with VASP.", "Sm's empty 4f level may really lie below the conduction band, and narrow the gap.", "The gap in r²SCAN is usually too narrow, unless a real 4f level lies inside it."], "caution": "Some of these results are doubtful; see the notes after them.", "values": {"filled_shells": {"K 3p": {"electrons_per_atom": 6.0, "centre_eV": -12.4, "lower_mark_eV": -13.0, "upper_mark_eV": -12.0}, "Sm 5d": {"electrons_per_atom": 1.2, "centre_eV": -3.04, "lower_mark_eV": -5.3, "upper_mark_eV": -1.1}, "B 2p": {"electrons_per_atom": 1.1, "centre_eV": -4.11, "lower_mark_eV": -4.7, "upper_mark_eV": -3.6}, "O 2p": {"electrons_per_atom": 5.0, "centre_eV": -2.49, "lower_mark_eV": -5.1, "upper_mark_eV": -0.9}}, "shares_within_0.3_eV_of_the_valence_band_top_percent": {"O 2p": 97, "Sm 5d": 1, "the rest": 2}, "shares_within_0.3_eV_of_the_conduction_band_bottom_percent": {"O 2p": 3, "Sm 5d": 1, "the rest": 96}, "shares_of_the_highest_filled_state_percent": {"O 2p": 98, "the rest": 1}, "shares_of_the_lowest_empty_state_percent": {"O 2p": 1, "the rest": 98}}, "structure": {"cell": {"a": 8.982, "b": 7.129, "c": 11.149}, "sites": [["K", "4c", 0.0609, 0.25, 0.1323], ["K", "8d", 0.1967, 0.0035, 0.4038], ["Sm", "4c", 0.1278, 0.25, 0.6699], ["B", "4c", 0.4106, 0.25, 0.1156], ["B", "4c", 0.4392, 0.25, 0.6252], ["O", "4c", 0.0908, 0.25, 0.8859], ["O", "4c", 0.34, 0.25, 0.5323], ["O", "4c", 0.3804, 0.25, 0.7419], ["O", "4c", 0.4911, 0.25, 0.0094], ["O", "8d", 0.1285, 0.5813, 0.669]], "relaxed_in": "r²SCAN", "starting_structure": "a calculated one from the Materials Project"}, "ground_state": {"method": "r²SCAN", "program": "our DFT code", "energy_above_hull_meV_per_atom": 0, "magnetic_order_without_4f_moments": "none"}, "notes_on_the_results": {"notes": ["The highest energy at which K 3p holds most of the states is −11.92 eV, and the next band begins 5.90 eV above that.", "The rest of the states lies in shells that aren't named, such as most elements' outer s, or in no orbital, as between the atoms. At the conduction-band bottom it is so large that the named shells are a poor description. Most metals' empty p shells aren't projected on, so their neighbours' counts and shares take in part of that weight.", "The remaining notes are on the crystal's structure and ground state.", "Learned potentials relaxed some other structures of this formula and put them higher, and DFT didn't calculate them, so one may still be lower."]}, "run_times": {"this_property": ["Our DFT code, r²SCAN single point with density of states (48 atoms, 36 k-points, 280-point k-mesh for the density of states): 1.9 min on 16 vCPUs (AMD EPYC)."]}}